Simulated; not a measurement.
{"formula": "FeNi9Sb2", "space_group": "P4/mmm", "property": "altermagnetism and spin splitting", "method": {"name": "r²SCAN", "program": "dft", "known_error": "Its classing of a given order agreed with a second analysis for all 137 antiferromagnets in our tests, so it is as sure as the calculated order and structure."}, "notes": ["These values belong to the calculated collinear order, which may well not be the real one, and another order would have others.", "The values leave out spin–orbit coupling.", "The remaining notes are on the crystal's structure and ground state.", "r²SCAN puts the magnetic metals Cr, Fe and Co too low in energy beside many of their compounds, so one that has been made can seem unstable, most of all where that element is among its competing phases.", "r²SCAN can give a metal moments that are too large, or that the real one lacks, and can choose the wrong order."], "caution": "The crystal's structure or ground state is in some doubt; see the notes after the results.", "values": {"is_altermagnet": false, "largest_spin_moment_within_a_sphere_μB": 3.25}, "structure": {"cell": {"a": 3.652, "c": 10.813}, "sites": [["Fe", "1a", 0, 0, 0], ["Ni", "1c", 0.5, 0.5, 0], ["Ni", "2e", 0, 0.5, 0.5], ["Ni", "2h", 0.5, 0.5, 0.33], ["Ni", "4i", 0, 0.5, 0.1537], ["Sb", "2g", 0, 0, 0.3268]], "relaxed_in": "r²SCAN", "starting_structure": "a calculated one from the Alexandria database"}, "ground_state": {"method": "r²SCAN", "program": "dft", "energy_above_hull_meV_per_atom": 41, "magnetic_order": "antiferromagnetic", "kind_of_order_is_decided_in_this_method": false}, "notes_on_the_results": {"notes": ["In the calculated order, spins are parallel out to 7.30 Å, and opposed in all of the Ni4–Ni4 pairs at 7.49 Å and in none of the Fe–Ni4 pairs at 7.71 Å. An element's sites are numbered as they come in the structure. The real crystal's pattern can be another.", "It isn't an altermagnet, since a translation takes one spin's atoms to the other's, which makes the two spins' bands the same at every k-point. None of the orders that were searched is one.", "The remaining notes are on the crystal's structure and ground state.", "The magnetic order is undecided, since the lowest states are too close to rank with confidence."]}}